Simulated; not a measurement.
{"formula": "K2H(BH4)", "space_group": "Imm2", "property": "refractive index and optical absorption", "method": {"name": "r²SCAN by independent particles, moved to HSE06's gap, without excitons, local fields, phonons or spin–orbit coupling", "program": "dft", "known_error": "In our tests on 54 crystals with direct gaps over 1.2 eV, it missed the refractive index measured below the gap by 3% on average, while Abbe numbers were about a quarter too high, and absorption near the edge was often only half the measured."}, "notes": ["Coordinates of k are in the reciprocal axes of the conventional cell.", "The remaining notes are on the crystal's structure and ground state.", "The gap in r²SCAN is typically 20 to 30% too narrow, by our tests."], "structure": {"cell": {"a": 4.769, "b": 7.631, "c": 6.149}, "sites": [["K", "4d", 0, 0.2272, 0], ["B", "2a", 0, 0, 0.4326], ["H", "2b", 0, 0.5, 0.3648], ["H", "4c", 0.2089, 0, 0.3159], ["H", "4d", 0, 0.1306, 0.5459]], "relaxed_in": "r²SCAN", "starting_structure": "a calculated one from the Alexandria database"}, "values": {"refractive_index_at_long_wavelengths": 1.59, "electronic_permittivity": 2.53, "refractive_index_at_589_nm": 1.62, "refractive_index_at_589_nm_by_polarisation": {"along a": 1.62, "along b": 1.62, "along c": 1.63}, "birefringence_at_long_wavelengths": 0.006, "birefringence_at_589_nm": 0.01, "abbe_number": 26, "onset_of_direct_absorption_at_1_per_μm_eV": 4.92, "onset_above_band_gap_eV": 0.02, "onset_of_direct_absorption_at_10_per_μm_eV": 5.23, "direct_absorption_at_589_nm_per_μm": 0, "efficiency_of_an_ideal_solar_cell_0.5_μm_thick_by_direct_absorption_percent": 0.0}, "ground_state": {"method": "r²SCAN", "program": "dft", "energy_above_hull_meV_per_atom": 54, "magnetic_order": "none"}, "notes_on_the_results": {"notes": ["Every transition is moved up by 0.62 eV, which makes the least direct gap 4.90 eV, as in HSE06. That is also its band gap.", "The transition across r²SCAN's least direct gap, at the zone-boundary point k = (0, 0.5, 0.5), is weak: its Kane energy 2|p|²/m is 0.79 eV, as a mean over polarisations (0.00 along a, 0.77 along b and 1.6 along c). The first transition at that point whose mean Kane energy is 1 eV or more lies 0.59 eV higher.", "Some polarisation reaches 1 per μm at 4.90 eV, and at 5.20 eV all of them do, a spread of 0.30 eV. By axis, it is first reached at 5.20 eV along a, 4.92 eV along b and 4.90 eV along c.", "Up to 12 eV, the mean ε₂, smoothed by 0.1 eV, has 5 peaks, of which the lowest in energy and the most prominent are 3.3 at 5.5 eV, 1.8 at 6.7 eV, 1.6 at 7.9 eV and 4.7 at 8.8 eV.", "The onsets share the error of HSE06's gap. In our tests on crystals other than halides to which it gave 4 to 6 eV, HSE06 missed 14 measured band gaps by 0.4 eV on average, nearly always too narrow, and 28 edges of absorption by as much, either way."]}, "run_times": {"this_property": ["HSE06 single point with band energies (8 atoms, 45 k-points, bands at 8 k-points): 8 s on 16 vCPUs (Intel Xeon).", "r²SCAN single point with independent-particle optics (8 atoms, 144 k-points, 72-point k-mesh for the optics, 38 bands, k·p interpolation between the k-points): 14 s on 4 vCPUs (Intel Xeon).", "r²SCAN single point with independent-particle optics (8 atoms, 144 k-points, 1 k-point for the optics, 15 empty bands): 6 s on 4 vCPUs (Intel Xeon).", "Together these used 3.5 vCPU-minutes."]}}